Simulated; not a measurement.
{"step": "CH3CH(CH3)OH* → CH3CH(CH3)O* + H*", "covered_by": "dmpd*, 2 in the cell, or 1.3 a nm²", "abbreviations": {"dmpd": "2,4-dimethylpentadienyl, C7H11"}, "face": "Ru(0001)", "about": "Part of a network of reactions for the thermal atomic layer deposition of Ru on itself. The slab was cut from the crystal at rev-vdW-DF2's lattice (a = 2.711, c = 4.276 Å), and is 6.4 Å thick, with its lowest 50% of atoms held. In rev-vdW-DF2's tests of this slab with Cl, CO and an adatom, a finer k-mesh than the energies' moved an energy of adsorption by up to 0.01 eV (0.5%), a wider cell (where the site was the same) by 0.01 eV (0.6%), and more held layers by 0.07 eV (3.3%), where the percentages are of those energies' mean size.", "method": "Plane-wave PAW DFT in our DFT code. rev-vdW-DF2 made the structures and vibrations, from starts that learned potentials proposed, and r²SCAN+rVV10, optB88-vdW and RPBE are single points on those structures. optB88-vdW is close kin to rev-vdW-DF2, so their agreement shows little. RPBE has no dispersion, so it binds large fragments too weakly, to the slab and to each other. A star marks what is adsorbed. Energies are electronic, with no zero-point energy unless they say so. PET-MAD ran with D3 dispersion. The slab is Ru100, with its lowest 50 atoms held, in a cell of 1.59 nm² by 25 Å, with a dipole correction. Its k-mesh is 2×2 shifted for structures and 3×3 shifted for energies, which are extrapolated from a Gaussian smearing of 0.2 eV. Each energy had a search for lower electronic states. rev-vdW-DF2's also tested for a magnet, and the other methods have spin only where it found one. In a bond or a structure the slab's atoms are marked (s) and the layer's (l), and z is from the slab's highest atom under the layer alone. Atoms count as bonded within 1.22 times the sum of their covalent radii plus 0.1 Å, and hollows of different stacking aren't told apart. Wavenumbers are with the slab held still, so by the reduced mass the stretch of a bond to one of its atoms is too low, by up to about half where that atom is much the lighter. The layer is held still too, so the stretch of a heavy atom's bond to one of its light atoms can be several times too low. The layer's copies are spectators, and whatever the equation names is added to them. Every structure has that same count, which stay whole on the slab but are arranged anew, and its energy is taken against the layer alone, as its own search arranged it, which needn't be the lowest way. What is added can squeeze the spectators into the rest of a small cell, which can cost more than on a wide face at this coverage. Only a metal atom that is added, bare or in a complex, may bond to spectators, and not if one of its ligands is their like. Any other bond to one counts as another species, and so as another step. Whether such a layer would form, or last at a process's temperature, isn't tested here. Each reactant and product is at its lowest found, in a cell of its own with the whole layer.", "the_layer_alone_in_rev-vdW-DF2": {"copies_by_their_bonds": {"C to 1 Ru (×3); C to 3 Ru (×2); H to 1 Ru": 2}}, "search": "The learned potential PET-MAD began 18 scans and 40 guesses with the bonds half made, tried tops in 64 further arrangements of the spectators, and refined the lowest. DFT tried 3 of its lowest paths, and a lower one may exist. Moves between sites, of the spectators too, are taken to be faster than the step.", "known_errors": ["Against 15 barriers of small molecules on Ru, Rh, Ir and NiAl, derived from measurements (three are those of functionals that match molecular beams, one of them RPBE), the mean absolute error was 0.41 eV (46% of the mean size) in rev-vdW-DF2, 0.50 (55%) in r²SCAN+rVV10, 0.35 (39%) in optB88-vdW and 0.16 (18%) in RPBE. On average rev-vdW-DF2 put the 7 from the gas 0.56 eV (77%) too low, the 5 splittings on the surface 0.29 eV (31%) too low and the 3 recombinations 0.28 eV (22%) too high. In rev-vdW-DF2, 29 differences between them of over 0.2 eV (0.87 on average) were 58% off, and 86% had the right sign. So rev-vdW-DF2 missed our pass mark (0.2 eV and 25%, with differences under 50% off and 85% right in sign). RPBE met it. Trends between faces are barely tested. No measured case had a halogen, a precursor or a large ligand, or was on Mo or a silicide.", "That check is of clean faces. Among spectators only two values were checked, water's binding among O on Ru and CO's barrier to burning among O on Rh (with 0.44 of a layer, against the measured 0.5), and the mean absolute error was 0.18 eV (20% of the mean size) in rev-vdW-DF2, 0.33 (37%) in r²SCAN+rVV10, 0.18 (21%) in optB88-vdW and 0.27 (30%) in RPBE. These are too few for a pass.", "A lower arrangement may exist. A fragment that is no step's reactant has seldom had such a start.", "Of 161 random states and tops on covered faces, a search twice as long from another seed found one lower by over 0.1 eV for 29 (18%), by 1.12 eV at most, and only a higher one for 25. It found one for 1 of the 2 that had none.", "In 14 random cases with no spin in the narrower cells, VASP's r²SCAN+rVV10 gave the saddles' heights over their two ends within 0.008 eV of this program's on average (1.0% of their mean size), and 0.04 eV at worst."], "outcome": "The top is a saddle that was converged on DFT's forces, with a negative curvature along its mode. DFT relaxations from its two sides gave the structures before and after it. Those could stop at 0.05 eV/Å, so either may be a shelf and no true minimum.", "top_above_the_reactants_eV": {"covered": {"rev-vdW-DF2": 0.57, "r²SCAN+rVV10": 0.6, "optB88-vdW": 0.64, "RPBE": 0.73, "range": "0.16 eV, 25% of their mean size (0.07 eV without RPBE)"}, "clean": {"rev-vdW-DF2": 0.7, "r²SCAN+rVV10": 0.75, "optB88-vdW": 0.75, "RPBE": 0.87}}, "top_above_the_free_molecule_eV": {"covered": {"rev-vdW-DF2": -0.19, "r²SCAN+rVV10": -0.33, "optB88-vdW": -0.23, "RPBE": 0.89, "range": "1.22 eV, 298% of their mean size (0.14 eV without RPBE)", "signs": "differ, but only by RPBE's"}, "clean": {"rev-vdW-DF2": -0.22, "r²SCAN+rVV10": -0.36, "optB88-vdW": -0.22, "RPBE": 0.84}}, "rise_of_the_top_from_the_clean_face_eV": {"rev-vdW-DF2": 0.02, "r²SCAN+rVV10": 0.03, "optB88-vdW": -0.01, "RPBE": 0.04, "range": "0.05 eV, of values near zero (0.04 eV without RPBE)", "signs": "too near zero to tell"}, "rates": {"about": "By transition-state theory, at kT/h over the highest in free energy of the top and the two sides, with no tunnelling, diffusion or count of equivalent paths. Where two fragments meet, a constant is per site, and is to be multiplied by both coverages. The adsorbate's atoms vibrate harmonically on a rigid slab, with imaginary modes and those under 50 cm⁻¹ raised to that, which understates the entropy of what is loosely bound. They leave out the layer's own vibrations and the entropy of its arrangements. The products apart have no energy here, so no rise to them is counted.", "°C": [200, 300, 400], "forward": {"rev-vdW-DF2_zero_point_change_to_the_top_eV": -0.23, "rev-vdW-DF2_prefactor_over_the_top_at_300_°C_per_s": "3.3e+12", "log10_rate_constant_per_s": {"rev-vdW-DF2": [8.8, 9.5, 10.0], "r²SCAN+rVV10": [8.5, 9.3, 9.8], "optB88-vdW": [8.1, 9.0, 9.5], "RPBE": [7.2, 8.1, 8.9], "range": [1.6, 1.4, 1.1], "range_without_RPBE": [0.7, 0.5, 0.5]}}, "from_the_gas": {"about": "Of an ideal gas that is trapped at every collision, and then either leaves or takes this step, on 15 sites a nm². It assumes a free way to where the path begins, which may be a ready hole in the layer, so the real chance may be orders of magnitude lower.", "collisions_per_site_and_s_at_10_Pa": [10000.0, 9500.0, 8700.0], "log10_chance_per_collision_if_the_way_in_is_free": {"rev-vdW-DF2": [-0.3, -0.7, -1.0], "r²SCAN+rVV10": [0.0, -0.1, -0.3], "optB88-vdW": [-0.2, -0.5, -0.8], "RPBE": [-11.5, -10.1, -9.1], "range": [11.5, 10.0, 8.8], "range_without_RPBE": [0.3, 0.6, 0.7]}}}, "in_rev-vdW-DF2": {"apart": {"CH3CH(CH3)OH*": "O to 1 Ru", "H*": "H to 3 Ru"}, "along_the_path": {"before": {"eV_against_the_top_on_the_structures_mesh": -0.58, "parting_O11–H12_Å": 0.99, "bonded": "O to 1 Ru"}, "top": {"eV_against_the_top_on_the_structures_mesh": 0.0, "parting_O11–H12_Å": 1.42, "bonded": "O to 1 Ru; H to 1 Ru"}, "after": {"eV_against_the_top_on_the_structures_mesh": -1.06, "parting_O11–H12_Å": 2.99, "bonded": "O to 2 Ru; H to 3 Ru"}}, "at_the_top": {"bonds_to_the_slab_Å": {"O11–Ru(s)": [2.15], "H12–Ru(s)": [1.97]}, "own_bonds_Å": {"C1–C5": 1.52, "C5–C7": 1.52, "C5–O11": 1.43}, "bader_charge_e": -0.4, "bader_charges_e": {"C1": 0.02, "C5": 0.5, "C7": 0.02, "O11": -0.97}, "work_function_eV": {"the_layer_alone": 3.85, "with_it": 3.76}, "wavenumbers_cm-1": "1160i 38 59 81 130 167 217 223 278 380 426 521 615 810 854 889 909 915 1080 1115 1142 1265 1280 1332 1349 1409 1418 1429 1442 2556 2886 2931 2961 2993 2999 3005", "to_the_nearest_spectators_Å": ["O11–H(l) 2.93", "H12–H(l) 3.00"], "structure_Å": "C1 0.00 0.00 3.35; H2 -0.88 0.09 4.01; H3 0.90 0.24 3.93; H4 -0.10 0.74 2.54; C5 0.09 -1.40 2.77; H6 1.00 -1.44 2.10; C7 0.26 -2.49 3.82; H8 0.36 -3.47 3.34; H9 -0.62 -2.51 4.48; H10 1.16 -2.31 4.43; O11 -1.08 -1.67 2.00; H12 -0.92 -2.83 1.19; Ru(s) -1.07 -1.24 -0.10; Ru(s) 0.30 -3.65 -0.12; H(l) -3.74 -0.65 2.68; H(l) -3.06 -4.17 2.82"}}, "notes": ["Some of the clean face's values are from a cell of another width.", "In RPBE the reactant lies above the free molecule at this structure, so barriers and rates from that state mean little there."], "doubts": ["The barrier to getting through the layer from the gas has no estimate here, and may be what limits this step."], "run_times": ["a search for a fragment's layers with the learned potential PET-MAD (244 atoms): 5,777 s on 16 vCPUs (AMD EPYC).", "anneals by molecular dynamics, and relaxations with a learned potential, and not DFT (136 atoms): 109 s on one shared H100.", "relaxations with a learned potential, and not DFT (136 atoms): 1 s on one shared H100.", "rev-vdW-DF2 relaxation of a slab in our DFT code, 4 runs (136 atoms): 282 to 364 s each on 16 vCPUs (AMD EPYC).", "rev-vdW-DF2 single point on a slab in our DFT code, with a search for lower electronic states, 4 runs (136 to 148 atoms): 92 to 1,392 s each on 16 vCPUs (AMD EPYC, Intel Xeon).", "a search for a fragment's poses with the learned potential PET-MAD (112 atoms): 652 s on 16 vCPUs (Intel Xeon).", "a search for a step's saddles with the learned potential PET-MAD, 2 runs (112 to 148 atoms): 741 to 1,088 s each on 16 vCPUs (AMD EPYC).", "a search for a fragment's poses among spectators with the learned potential PET-MAD (148 atoms): 804 s on 16 vCPUs (Intel Xeon).", "rev-vdW-DF2 search for a saddle and its ends in our DFT code, with the learned potential PET-MAD choosing the steps (148 atoms): 2,117 s on 16 vCPUs (Intel Xeon).", "r²SCAN+rVV10 single point on a slab in our DFT code, with a search for lower electronic states, 2 runs (136 to 148 atoms): 457 to 489 s each on 16 vCPUs (AMD EPYC).", "optB88-vdW single point on a slab in our DFT code, with a search for lower electronic states, 2 runs (136 to 148 atoms): 145 to 230 s each on 16 vCPUs (AMD EPYC, Intel Xeon).", "RPBE single point on a slab in our DFT code, with a search for lower electronic states, 2 runs (136 to 148 atoms): 117 to 118 s each on 16 vCPUs (AMD EPYC).", "rev-vdW-DF2 force constants of an adsorbate by finite differences in our DFT code, 2 runs (148 atoms): 1,402 to 1,983 s each on 16 vCPUs (AMD EPYC, Intel Xeon)."]}